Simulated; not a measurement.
{"series": "Ions by the loss of NHtBu from MMe2(NHtBu), in the gas", "what_changes": "the central atom, M", "about": "These values are gathered from the members' own records, and the series may have further members that aren't given here. A pair of members is compared in the methods that have both. The methods disagree on it if two put it in opposite orders, each by more than any stated margin, and it's otherwise too close to tell if one is within that margin. Signs are counted likewise. A percentage is null where the mean size is within the margin. Agreement between methods doesn't show that they're right.", "quantities": [{"quantity": "the threshold at 0 K of dissociative attachment, with the electron on what is lost, in eV", "methods_and_checks": ["A threshold is the least energy that an electron has to bring for the parts at rest, with no barrier or resonance calculated, and a negative one means that the step gives out energy. Single points in PySCF, in a triple-zeta basis with diffuse functions (quadruple zeta for CCSD(T)), on ωB97X-D3(BJ) structures, with a shared spin–orbit shift and, unless the value is vertical, zero-point energy. A member may never have been made. Each ion has the lowest form that any start reached. Other isomers weren't searched for, and may lie lower. Thresholds of attachment aren't checked against measurements."], "members": [{"member": "e⁻ + BMe2(NHtBu) → BMe2 + NHtBu⁻", "ωB97M-V": 4.83, "PBE0-D3(BJ)": 4.72, "r²SCAN-D4": 4.5, "B2GP-PLYP-D3(BJ)": 4.74, "CCSD(T)": 4.73}, {"member": "e⁻ + AlMe2(NHtBu) → AlMe2 + NHtBu⁻", "ωB97M-V": 3.73, "PBE0-D3(BJ)": 3.55, "r²SCAN-D4": 3.46, "B2GP-PLYP-D3(BJ)": 3.65, "CCSD(T)": 3.63}, {"member": "e⁻ + GaMe2(NHtBu) → GaMe2 + NHtBu⁻", "ωB97M-V": 2.96, "PBE0-D3(BJ)": 2.94, "r²SCAN-D4": 2.84, "B2GP-PLYP-D3(BJ)": 3.03}, {"member": "e⁻ + InMe2(NHtBu) → InMe2 + NHtBu⁻", "ωB97M-V": 2.3, "PBE0-D3(BJ)": 2.25, "r²SCAN-D4": 2.13, "B2GP-PLYP-D3(BJ)": 2.32}, {"member": "e⁻ + SiMe2(NHtBu) → SiMe2 + NHtBu⁻", "ωB97M-V": 2.32, "PBE0-D3(BJ)": 2.65, "r²SCAN-D4": 2.65, "B2GP-PLYP-D3(BJ)": 2.51, "CCSD(T)": 2.36}, {"member": "e⁻ + PMe2(NHtBu) → PMe2 + NHtBu⁻", "ωB97M-V": 2.55, "PBE0-D3(BJ)": 2.49, "r²SCAN-D4": 2.29, "B2GP-PLYP-D3(BJ)": 2.47, "CCSD(T)": 2.45}, {"member": "e⁻ + AsMe2(NHtBu) → AsMe2 + NHtBu⁻", "ωB97M-V": 1.98, "PBE0-D3(BJ)": 2.0, "r²SCAN-D4": 1.84, "B2GP-PLYP-D3(BJ)": 1.99, "CCSD(T)": 1.96}, {"member": "e⁻ + SbMe2(NHtBu) → SbMe2 + NHtBu⁻", "ωB97M-V": 1.81, "PBE0-D3(BJ)": 1.84, "r²SCAN-D4": 1.69, "B2GP-PLYP-D3(BJ)": 1.83, "CCSD(T)": 1.78}], "agreement": {"margin": 0.05, "all methods": {"on_each_member's_sign": {"agree": 8, "disagree": 0}, "on_each_pair's_order": {"agree": 26, "disagree": 1, "too_close_to_tell": 1}}, "PBE0-D3(BJ) against ωB97M-V": {"on_each_member's_sign": {"agree": 8, "disagree": 0}, "on_each_pair's_order": {"agree": 26, "disagree": 1, "too_close_to_tell": 1}, "mean_difference": -0.005, "mean_absolute_difference_as_percent_of_the_mean_size": 3.6, "mean_absolute_difference_in_changes_between_members_as_percent_of_their_mean_size": 14.1}, "r²SCAN-D4 against ωB97M-V": {"on_each_member's_sign": {"agree": 8, "disagree": 0}, "on_each_pair's_order": {"agree": 26, "disagree": 1, "too_close_to_tell": 1}, "mean_difference": -0.135, "mean_absolute_difference_as_percent_of_the_mean_size": 7.7, "mean_absolute_difference_in_changes_between_members_as_percent_of_their_mean_size": 18.1}, "B2GP-PLYP-D3(BJ) against ωB97M-V": {"on_each_member's_sign": {"agree": 8, "disagree": 0}, "on_each_pair's_order": {"agree": 26, "disagree": 0, "too_close_to_tell": 2}, "mean_difference": 0.0075, "mean_absolute_difference_as_percent_of_the_mean_size": 2.5, "mean_absolute_difference_in_changes_between_members_as_percent_of_their_mean_size": 9.4}, "CCSD(T) against ωB97M-V": {"on_each_member's_sign": {"agree": 6, "disagree": 0}, "on_each_pair's_order": {"agree": 15, "disagree": 0}, "mean_difference": -0.0517, "mean_absolute_difference_as_percent_of_the_mean_size": 2.3, "mean_absolute_difference_in_changes_between_members_as_percent_of_their_mean_size": 4.9}}}, {"quantity": "the threshold at 0 K of dissociative ionisation, in eV", "methods_and_checks": ["A threshold is the least energy that an electron has to bring for the parts at rest, with no barrier or resonance calculated, and a negative one means that the step gives out energy. Single points in PySCF, in a triple-zeta basis with diffuse functions (quadruple zeta for CCSD(T)), on ωB97X-D3(BJ) structures, with a shared spin–orbit shift and, unless the value is vertical, zero-point energy. A member may never have been made. Each ion has the lowest form that any start reached. Other isomers weren't searched for, and may lie lower. The check that follows covers only the members that are marked as within it. On 16 measured thresholds of dissociative ionisation (of halomethanes, three hydrides and three carbonyls), ωB97M-V is off by a mean of 0.25 eV (2.1%), which passes the limit of 3% that was set beforehand, as do its trends."], "members": [{"member": "e⁻ + BMe2(NHtBu) → BMe2⁺ + NHtBu + 2 e⁻", "ωB97M-V": 11.43, "PBE0-D3(BJ)": 11.41, "r²SCAN-D4": 11.24, "B2GP-PLYP-D3(BJ)": 11.46, "CCSD(T)": 11.61}, {"member": "e⁻ + AlMe2(NHtBu) → AlMe2⁺ + NHtBu + 2 e⁻", "ωB97M-V": 10.46, "PBE0-D3(BJ)": 10.35, "r²SCAN-D4": 10.36, "B2GP-PLYP-D3(BJ)": 10.48, "CCSD(T)": 10.61}, {"member": "e⁻ + GaMe2(NHtBu) → GaMe2⁺ + NHtBu + 2 e⁻", "ωB97M-V": 9.58, "PBE0-D3(BJ)": 9.46, "r²SCAN-D4": 9.48, "B2GP-PLYP-D3(BJ)": 9.63}, {"member": "e⁻ + InMe2(NHtBu) → InMe2⁺ + NHtBu + 2 e⁻", "ωB97M-V": 8.85, "PBE0-D3(BJ)": 8.67, "r²SCAN-D4": 8.65, "B2GP-PLYP-D3(BJ)": 8.83}, {"member": "e⁻ + SiMe2(NHtBu) → SiMe2⁺ + NHtBu + 2 e⁻", "ωB97M-V": 10.8, "PBE0-D3(BJ)": 10.82, "r²SCAN-D4": 10.76, "B2GP-PLYP-D3(BJ)": 10.87, "CCSD(T)": 11.02}, {"member": "e⁻ + PMe2(NHtBu) → PMe2⁺ + NHtBu + 2 e⁻", "ωB97M-V": 11.05, "PBE0-D3(BJ)": 11.07, "r²SCAN-D4": 10.96, "B2GP-PLYP-D3(BJ)": 11.11, "CCSD(T)": 11.21}, {"member": "e⁻ + AsMe2(NHtBu) → AsMe2⁺ + NHtBu + 2 e⁻", "ωB97M-V": 10.48, "PBE0-D3(BJ)": 10.47, "r²SCAN-D4": 10.42, "B2GP-PLYP-D3(BJ)": 10.55, "CCSD(T)": 10.63}, {"member": "e⁻ + SbMe2(NHtBu) → SbMe2⁺ + NHtBu + 2 e⁻", "ωB97M-V": 10.02, "PBE0-D3(BJ)": 9.96, "r²SCAN-D4": 9.93, "B2GP-PLYP-D3(BJ)": 10.03, "CCSD(T)": 10.09}], "agreement": {"margin": 0.05, "all methods": {"on_each_member's_sign": {"agree": 8, "disagree": 0}, "on_each_pair's_order": {"agree": 27, "disagree": 0, "too_close_to_tell": 1}}, "PBE0-D3(BJ) against ωB97M-V": {"on_each_member's_sign": {"agree": 8, "disagree": 0}, "on_each_pair's_order": {"agree": 27, "disagree": 0, "too_close_to_tell": 1}, "mean_difference": -0.0575, "mean_absolute_difference_as_percent_of_the_mean_size": 0.7, "mean_absolute_difference_in_changes_between_members_as_percent_of_their_mean_size": 8.8}, "r²SCAN-D4 against ωB97M-V": {"on_each_member's_sign": {"agree": 8, "disagree": 0}, "on_each_pair's_order": {"agree": 27, "disagree": 0, "too_close_to_tell": 1}, "mean_difference": -0.109, "mean_absolute_difference_as_percent_of_the_mean_size": 1.1, "mean_absolute_difference_in_changes_between_members_as_percent_of_their_mean_size": 6.5}, "B2GP-PLYP-D3(BJ) against ωB97M-V": {"on_each_member's_sign": {"agree": 8, "disagree": 0}, "on_each_pair's_order": {"agree": 27, "disagree": 0, "too_close_to_tell": 1}, "mean_difference": 0.0362, "mean_absolute_difference_as_percent_of_the_mean_size": 0.4, "mean_absolute_difference_in_changes_between_members_as_percent_of_their_mean_size": 3.9}, "CCSD(T) against ωB97M-V": {"on_each_member's_sign": {"agree": 6, "disagree": 0}, "on_each_pair's_order": {"agree": 14, "disagree": 0, "too_close_to_tell": 1}, "mean_difference": 0.155, "mean_absolute_difference_as_percent_of_the_mean_size": 1.4, "mean_absolute_difference_in_changes_between_members_as_percent_of_their_mean_size": 9.3}}}, {"quantity": "the threshold at 0 K of dissociative attachment, with the electron on what remains, in eV", "methods_and_checks": ["A threshold is the least energy that an electron has to bring for the parts at rest, with no barrier or resonance calculated, and a negative one means that the step gives out energy. Single points in PySCF, in a triple-zeta basis with diffuse functions (quadruple zeta for CCSD(T)), on ωB97X-D3(BJ) structures, with a shared spin–orbit shift and, unless the value is vertical, zero-point energy. A member may never have been made. Each ion has the lowest form that any start reached. Other isomers weren't searched for, and may lie lower. Thresholds of attachment aren't checked against measurements."], "members": [{"member": "e⁻ + BMe2(NHtBu) → BMe2⁻ + NHtBu", "ωB97M-V": 5.51, "PBE0-D3(BJ)": 5.44, "r²SCAN-D4": 5.28, "B2GP-PLYP-D3(BJ)": 5.51, "CCSD(T)": 5.38}, {"member": "e⁻ + AlMe2(NHtBu) → AlMe2⁻ + NHtBu", "ωB97M-V": 3.54, "PBE0-D3(BJ)": 3.38, "r²SCAN-D4": 3.38, "B2GP-PLYP-D3(BJ)": 3.57, "CCSD(T)": 3.46}, {"member": "e⁻ + GaMe2(NHtBu) → GaMe2⁻ + NHtBu", "ωB97M-V": 2.72, "PBE0-D3(BJ)": 2.66, "r²SCAN-D4": 2.59, "B2GP-PLYP-D3(BJ)": 2.82}, {"member": "e⁻ + InMe2(NHtBu) → InMe2⁻ + NHtBu", "ωB97M-V": 1.8, "PBE0-D3(BJ)": 1.7, "r²SCAN-D4": 1.59, "B2GP-PLYP-D3(BJ)": 1.81}, {"member": "e⁻ + SiMe2(NHtBu) → SiMe2⁻ + NHtBu", "ωB97M-V": 2.73, "PBE0-D3(BJ)": 2.71, "r²SCAN-D4": 2.62, "B2GP-PLYP-D3(BJ)": 2.82, "CCSD(T)": 2.72}, {"member": "e⁻ + PMe2(NHtBu) → PMe2⁻ + NHtBu", "ωB97M-V": 2.68, "PBE0-D3(BJ)": 2.62, "r²SCAN-D4": 2.47, "B2GP-PLYP-D3(BJ)": 2.68, "CCSD(T)": 2.63}, {"member": "e⁻ + AsMe2(NHtBu) → AsMe2⁻ + NHtBu", "ωB97M-V": 2.08, "PBE0-D3(BJ)": 2.04, "r²SCAN-D4": 1.9, "B2GP-PLYP-D3(BJ)": 2.12, "CCSD(T)": 2.07}, {"member": "e⁻ + SbMe2(NHtBu) → SbMe2⁻ + NHtBu", "ωB97M-V": 1.71, "PBE0-D3(BJ)": 1.67, "r²SCAN-D4": 1.56, "B2GP-PLYP-D3(BJ)": 1.76, "CCSD(T)": 1.7}], "agreement": {"margin": 0.05, "all methods": {"on_each_member's_sign": {"agree": 8, "disagree": 0}, "on_each_pair's_order": {"agree": 24, "disagree": 0, "too_close_to_tell": 4}}, "PBE0-D3(BJ) against ωB97M-V": {"on_each_member's_sign": {"agree": 8, "disagree": 0}, "on_each_pair's_order": {"agree": 24, "disagree": 0, "too_close_to_tell": 4}, "mean_difference": -0.0687, "mean_absolute_difference_as_percent_of_the_mean_size": 2.4, "mean_absolute_difference_in_changes_between_members_as_percent_of_their_mean_size": 3.7}, "r²SCAN-D4 against ωB97M-V": {"on_each_member's_sign": {"agree": 8, "disagree": 0}, "on_each_pair's_order": {"agree": 24, "disagree": 0, "too_close_to_tell": 4}, "mean_difference": -0.172, "mean_absolute_difference_as_percent_of_the_mean_size": 6.1, "mean_absolute_difference_in_changes_between_members_as_percent_of_their_mean_size": 3.9}, "B2GP-PLYP-D3(BJ) against ωB97M-V": {"on_each_member's_sign": {"agree": 8, "disagree": 0}, "on_each_pair's_order": {"agree": 24, "disagree": 0, "too_close_to_tell": 4}, "mean_difference": 0.04, "mean_absolute_difference_as_percent_of_the_mean_size": 1.4, "mean_absolute_difference_in_changes_between_members_as_percent_of_their_mean_size": 3.4}, "CCSD(T) against ωB97M-V": {"on_each_member's_sign": {"agree": 6, "disagree": 0}, "on_each_pair's_order": {"agree": 14, "disagree": 0, "too_close_to_tell": 1}, "mean_difference": -0.0483, "mean_absolute_difference_as_percent_of_the_mean_size": 1.6, "mean_absolute_difference_in_changes_between_members_as_percent_of_their_mean_size": 3.6}}}]}